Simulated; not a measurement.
{"formula": "MgB3O3(OH)5·5H2O", "space_group": "P-1", "property": "band gap", "method": {"name": "HSE06, without phonons or spin–orbit coupling, but for the values that name the coupling", "program": "dft"}, "notes": ["Coordinates of k are in the reciprocal axes of the conventional cell."], "caution": "The crystal's structure or ground state is in some doubt; see the notes after the results.", "values": {"band_gap_eV": 7.1, "gap_type": "indirect", "valence_top_at": "zone-boundary point k = (0.5, −0.5, 0)", "conduction_bottom_at": "Γ", "least_direct_gap_eV": 7.24, "least_direct_gap_at": "Γ", "band_gap_with_spin_orbit_eV": 7.1}, "structure": {"cell": {"a": 6.376, "b": 8.246, "c": 10.442, "alpha": 105.74, "beta": 99.14, "gamma": 109.23}, "sites": [["Mg", "2i", 0.1959, 0.3463, 0.2689], ["H", "2i", 0.0292, 0.2969, 0.4659], ["H", "2i", 0.0419, 0.7227, 0.19], ["H", "2i", 0.0818, 0.0179, 0.8743], ["H", "2i", 0.1364, 0.5468, 0.7599], ["H", "2i", 0.1461, 0.9044, 0.4017], ["H", "2i", 0.1737, 0.2508, 0.7664], ["H", "2i", 0.1826, 0.7269, -0.0005], ["H", "2i", 0.1948, 0.0272, 0.1647], ["H", "2i", 0.2294, 0.2285, 0.4788], ["H", "2i", 0.2441, 0.5227, 0.0819], ["H", "2i", 0.2898, 0.3373, 0.0294], ["H", "2i", 0.3176, 0.6882, 0.4536], ["H", "2i", 0.3769, 0.5336, 0.616], ["H", "2i", 0.4053, 0.1216, 0.028], ["H", "2i", 0.4239, 0.7056, 0.3281], ["B", "2i", 0.3063, 0.9833, 0.6027], ["B", "2i", 0.3521, 0.7678, 0.7265], ["B", "2i", 0.4958, 0.8836, 0.1456], ["O", "2i", 0.0491, 0.2897, 0.7427], ["O", "2i", 0.0744, 0.0721, 0.1825], ["O", "2i", 0.1431, 0.6681, 0.7641], ["O", "2i", 0.1937, 0.3327, 0.4697], ["O", "2i", 0.213, 0.3999, 0.0875], ["O", "2i", 0.2434, 0.0151, 0.4826], ["O", "2i", 0.2574, 0.7417, 0.0927], ["O", "2i", 0.2658, 0.809, 0.6001], ["O", "2i", 0.3331, 0.6186, 0.3661], ["O", "2i", 0.3612, 0.1552, 0.9468], ["O", "2i", 0.4063, 0.1318, 0.7217], ["O", "2i", 0.4754, 0.6493, 0.6907], ["O", "2i", 0.4902, 0.0637, 0.1655]], "relaxed_in": "r²SCAN+rVV10", "starting_structure": "a calculated one from the Materials Project"}, "ground_state": {"method": "r²SCAN+rVV10", "program": "dft", "energy_above_hull_meV_per_atom": 0, "band_gap_eV": 5.73, "magnetic_order": "none"}, "notes_on_the_results": {"notes": ["Spin–orbit coupling doesn't change the gap in r²SCAN on this structure, and so is taken not to change HSE06's.", "The remaining notes are on the crystal's structure and ground state.", "Learned potentials relaxed some other structures of this formula and put them higher, and DFT didn't calculate them, so one may still be lower."], "on_the_method": {"known_error": "In our tests on 19 crystals other than halides to which it gave over 6 eV, HSE06 missed the measured gap, mostly an edge of absorption, by 0.65 eV on average, and was usually too narrow."}}, "run_times": {"this_property": ["HSE06 single point with band energies (64 atoms, 18 k-points, bands at 6 k-points): 27 s on 16 vCPUs (AMD EPYC).", "r²SCAN single point, 2 runs (64 atoms): 9 s (24 k-points) and 24 s (96 k-points) on 16 vCPUs (AMD EPYC).", "r²SCAN single point with band energies, 2 runs (64 atoms, 24 k-points): 14 s (bands at 29 k-points) and 24 s (bands at 90 k-points) on 16 vCPUs (AMD EPYC).", "r²SCAN+SOC single point with band energies (64 atoms, 24 k-points, with a search for the band edges over many further k-points): 27 s on 16 vCPUs (AMD EPYC).", "Together these used 33 vCPU-minutes.", "Of these, the runs added for a study of the band edges with spin–orbit coupling (methods run: r²SCAN, r²SCAN+SOC) used 26 vCPU-minutes.", "A calculation may also rest on runs that weren't added for it."]}}